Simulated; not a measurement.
{"formula": "BaGa12O19", "space_group": "P6_3mc", "property": "electronic permittivity and Born charges", "method": {"name": "HSE06 perturbation theory, with the ions held, on the structure from r²SCAN", "program": "dft", "known_error": "In our tests of HSE06 on 19 crystals without moments, the electronic permittivity was typically 2% from the measured one, and at worst 35% too low."}, "notes": ["The indices and the reflectance, at normal incidence, hold well below the gap and above the vibrations, and the polarisability is by Clausius and Mossotti's relation. A single permittivity is a mean over directions, and the single index and the reflectance follow from the mean electronic permittivity. The principal indices are listed lowest first, and the birefringence is their spread.", "Tensors have x along a and y in the plane of a and b, and a Born tensor is that of the atom at its site's listed position, with a row for each direction of the field. An element's sites are numbered in the structure's order.", "The structure's stability wasn't tested in HSE06.", "The remaining notes are on the crystal's structure and ground state.", "The gap in r²SCAN is typically 20 to 30% too narrow, by our tests."], "structure": {"cell": {"a": 5.808, "c": 23.004}, "sites": [["Ba", "2b", "1/3", "2/3", -0.0004], ["Ga", "2a", 0, 0, 0.0109], ["Ga", "2a", 0, 0, 0.2511], ["Ga", "2b", "1/3", "2/3", 0.2782], ["Ga", "2b", "1/3", "2/3", 0.4402], ["Ga", "2b", "1/3", "2/3", 0.5616], ["Ga", "2b", "1/3", "2/3", 0.7237], ["Ga", "6c", 0.1675, 0.8325, 0.8594], ["Ga", "6c", 0.169, 0.831, 0.143], ["O", "2a", 0, 0, 0.1011], ["O", "2a", 0, 0, 0.3977], ["O", "2b", "1/3", "2/3", 0.196], ["O", "2b", "1/3", "2/3", 0.8056], ["O", "6c", 0.1549, 0.8451, 0.6984], ["O", "6c", 0.1557, 0.8443, 0.3021], ["O", "6c", 0.182, 0.818, 0.502], ["O", "6c", 0.4972, 0.5028, 0.1029], ["O", "6c", 0.4977, 0.5023, 0.8991]], "relaxed_in": "r²SCAN", "starting_structure": "a calculated one from the Materials Project"}, "values": {"electronic_permittivity": 3.76, "refractive_index": 1.94, "principal_refractive_indices": [1.923, 1.946, 1.946], "birefringence": 0.023, "reflectance_below_the_gap": 0.102, "electronic_polarisability_Å3_per_formula_unit": 38.4, "electronic_permittivity_tensor": [[3.79, 0, 0], [0, 3.79, 0], [0, 0, 3.7]], "born_charges_e": [{"site": "Ba", "mean": 2.79, "tensor": [[2.68, 0, 0], [0, 2.68, 0], [0, 0, 2.99]]}, {"site": "Ga1", "mean": 3.15, "tensor": [[3.06, 0, 0], [0, 3.06, 0], [0, 0, 3.34]]}, {"site": "Ga2", "mean": 3.18, "tensor": [[3.15, 0, 0], [0, 3.15, 0], [0, 0, 3.22]]}, {"site": "Ga3", "mean": 3.04, "tensor": [[3.07, 0, 0], [0, 3.07, 0], [0, 0, 2.99]]}, {"site": "Ga4", "mean": 3.57, "tensor": [[3.48, 0, 0], [0, 3.48, 0], [0, 0, 3.77]]}, {"site": "Ga5", "mean": 3.47, "tensor": [[3.46, 0, 0], [0, 3.46, 0], [0, 0, 3.49]]}, {"site": "Ga6", "mean": 3.07, "tensor": [[3.08, 0, 0], [0, 3.08, 0], [0, 0, 3.03]]}, {"site": "Ga7", "mean": 3.15, "tensor": [[3.33, -0.09, 0.07], [-0.09, 3.22, -0.04], [0.18, -0.11, 2.9]]}, {"site": "Ga8", "mean": 3.16, "tensor": [[3.34, -0.08, -0.06], [-0.08, 3.24, 0.03], [-0.09, 0.05, 2.92]]}, {"site": "O1", "mean": -2.22, "tensor": [[-2.06, 0, 0], [0, -2.06, 0], [0, 0, -2.52]]}, {"site": "O2", "mean": -2.06, "tensor": [[-2.08, 0, 0], [0, -2.08, 0], [0, 0, -2.04]]}, {"site": "O3", "mean": -2.19, "tensor": [[-1.94, 0, 0], [0, -1.94, 0], [0, 0, -2.7]]}, {"site": "O4", "mean": -2.19, "tensor": [[-1.93, 0, 0], [0, -1.93, 0], [0, 0, -2.71]]}, {"site": "O5", "mean": -2.17, "tensor": [[-2.41, 0.27, -0.15], [0.27, -2.1, 0.09], [-0.19, 0.11, -2.02]]}, {"site": "O6", "mean": -2.16, "tensor": [[-2.41, 0.28, 0.15], [0.28, -2.08, -0.09], [0.17, -0.1, -2.0]]}, {"site": "O7", "mean": -2.27, "tensor": [[-2.66, 0.43, 0.08], [0.43, -2.15, -0.04], [0.1, -0.06, -1.99]]}, {"site": "O8", "mean": -2.11, "tensor": [[-2.2, 0.07, 0.35], [0.07, -2.11, -0.2], [0.39, -0.22, -2.02]]}, {"site": "O9", "mean": -2.14, "tensor": [[-2.21, 0.08, -0.34], [0.08, -2.11, 0.2], [-0.4, 0.23, -2.08]]}]}, "ground_state": {"method": "r²SCAN", "program": "dft", "energy_above_hull_meV_per_atom": 0, "magnetic_order": "none"}, "run_times": {"this_property": ["HSE06 single point (64 atoms, 9 k-points): 34 s on 16 vCPUs (AMD EPYC).", "HSE06 DFPT permittivity and Born charges with their ground state (64 atoms, 9 k-points, further k-points of its own for the field's response): 3.3 min on 32 vCPUs (AMD EPYC).", "Together these used 1.9 vCPU-hours."]}}